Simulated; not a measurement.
{"formula": "C2H8Cl2CuN4", "space_group": "C2/c", "property": "surface energy and band edges", "of": {"face": "(1 1 -1)", "termination": "3 N, with H2N at 0.21 Å beneath it as cut"}, "method": {"name": "r²SCAN+rVV10 on a slab, with HSE06 for the band edges that are marked so", "program": "dft", "known_error": "Magnets with a gap are untested, and on ten faces of other crystals ionisation energies were on average 0.8 eV too low in r²SCAN and 0.4 eV off in HSE06, and up to 1.7 and 1.1 too low."}, "notes": ["The slab was started in the crystal's magnetic order, and no other was tried at the face.", "The band edges are the crystal's own, and leave out the face's states in the gap.", "Layers, chains or molecules can stay where the learned potential left them, with forces under the limit, so the outer atoms' moves are unsure.", "The moments are sizes, for each element's outermost atoms, however deep those lie. Each is within a sphere whose radius is about 0.4 of its atom's shortest bond, so a change in that bond at the face changes the value by that alone.", "The cut parts a slightly buckled plane of atoms, and a face that ends in the whole plane can have very different values.", "The cut breaks 2.0 Cu–N (1.99 Å) bonds per nm², for the two new faces together.", "The slab's atoms weren't shaken in DFT, so any distortion that orders the orbitals at the face may have been missed. In our tests with a U on six faces whose ions have a choice of orbitals, shaking lowered two surface energies, by 12 and 23%.", "The slab is bare and stoichiometric. A learned potential (PET-OMat) chose its cut and starting positions, from which r²SCAN+rVV10 relaxed it, with its middle held. A reconstruction may have been missed.", "The remaining notes are on the crystal's structure and ground state.", "r²SCAN makes azides too stable beside N₂. So an azide can seem stable though the real one would release energy by giving off N₂.", "r²SCAN binds monovalent Cu in halides too weakly against divalent Cu and the metal, by 0.3 to 0.5 eV for each Cu atom in our tests against measurement. So it makes the real CuCl, CuBr and CuI unstable, and halides with less Cu too stable.", "Without a U, the gap in r²SCAN+rVV10 of a compound with moments on an open d shell can be several times too narrow.", "r²SCAN+rVV10 can choose the wrong magnetic order, or give one to a crystal that really has none."], "structure": {"cell": {"a": 14.855, "b": 10.998, "c": 10.571, "beta": 120.42}, "sites": [["Cu", "8f", 0.0349, 0.1067, 0.4346], ["C", "8f", 0.1516, 0.4791, 0.8155], ["C", "8f", 0.235, 0.3637, 0.2401], ["N", "8f", 0.0425, 0.0746, 0.9604], ["N", "8f", 0.0827, 0.148, 0.9189], ["N", "8f", 0.1212, 0.2165, 0.8801], ["N", "8f", 0.1752, 0.3902, 0.3142], ["H", "8f", 0.1051, 0.469, 0.8678], ["H", "8f", 0.1088, 0.4455, 0.7033], ["H", "8f", 0.1063, 0.3419, 0.2621], ["H", "8f", 0.1871, 0.3881, 0.1249], ["H", "8f", 0.1938, 0.0822, 0.7096], ["H", "8f", 0.2248, 0.4299, 0.8777], ["H", "8f", 0.2159, 0.3598, 0.4208], ["H", "8f", 0.2538, 0.2674, 0.2516], ["Cl", "8f", 0.0385, 0.31, 0.4629], ["Cl", "8f", 0.1441, 0.1049, 0.3439]], "relaxed_in": "r²SCAN+rVV10", "starting_structure": "a measured one from the Crystallography Open Database", "slab": {"atoms": 204, "thickness_A": 22.5, "surface_cell": {"a": 9.24, "b": 10.85, "gamma": 98.5}}}, "values": {"surface_energy_J_per_m2": 0.22, "ionisation_energy_eV": 6.4, "electron_affinity_eV": 5.03, "ionisation_energy_hse06_eV": 7.29, "electron_affinity_hse06_eV": 4.22, "gap_at_face_eV": 0.94, "filled_surface_states_above_valence_top_eV": 0.26, "empty_surface_states_below_conduction_bottom_eV": 0.18, "tensile_surface_stress_averaged_over_directions_N_per_m": 0.1, "outer_atoms_move_out_from_slab_middle_A": {"N": {"least": -0.18, "greatest": 0.21}}, "moment_within_spheres_of_topmost_atoms_μB": {"Cu": 0.47}, "their_moment_within_spheres_in_the_crystal_μB": {"Cu": 0.56}}, "ground_state": {"method": "r²SCAN+rVV10", "program": "dft", "energy_above_hull_meV_per_atom": 278, "magnetic_order": "antiferromagnetic"}, "notes_on_the_results": {"notes": ["Another cut of this face gives 0.21 J/m².", "The remaining notes are on the crystal's structure and ground state.", "Its volume ends 6% smaller than in the measured structure from which it began. The calculation leaves out thermal and zero-point expansion."]}, "run_times": {"this_property": ["The learned potential PET-OMat, first guess at the structure, which DFT may not use (68 atoms): 28 s on 4 vCPUs (AMD EPYC).", "The learned potential PET-OMat, screening and relaxations of candidate slabs, 6 runs: from 10 s (at most 96 atoms) to 30 min (at most 200 atoms, 7 faces) on 16 vCPUs (AMD EPYC), summing to 54 min.", "r²SCAN+rVV10 relaxation in a fixed cell, 12 runs (spin-polarised, cell with vacuum): from 94 s (136 atoms, 4 k-points, 10 steps) to 6.7 min (204 atoms, 9 k-points, 8 steps) on 16 vCPUs, summing to 41 min.", "r²SCAN+rVV10 single point, 22 runs (spin-polarised): from 24 s (68 atoms, 3×3×3 k-mesh) to 8.1 min (204 atoms, 16 k-points, cell with vacuum) on 16 vCPUs, summing to 59 min.", "r²SCAN+rVV10 single point with band energies, 7 runs (spin-polarised): from 28 s (68 atoms, 12 k-points, bands at 1 k-point) to 11 min (204 atoms, 16 k-points, bands at 14 k-points, cell with vacuum) on 16 vCPUs, summing to 31 min.", "HSE06 single point with band energies (68 atoms, 12 k-points, bands at 2 k-points, spin-polarised): 78 s on 32 vCPUs (Intel Xeon).", "HSE06 single point, 6 runs (136 atoms, 4 k-points, spin-polarised, cell with vacuum): 5.0 to 19 min each on 16 vCPUs, summing to 69 min.", "Together these used 68 vCPU-hours.", "These runs were for 6 cuts of its faces together."]}}